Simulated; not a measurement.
{"material": "P6₃/mmc Hf(0001) on I4₁/amd YSi₂(001)", "family": "joints between two conductors", "design": {"substrate": "YSi2", "film": "Hf", "fit": 1}, "method": "One abrupt interface between two stoichiometric slabs in vacuum, at 0 K, with the film strained to the substrate. Indices are on the axes of each space group's standard setting. Each crystal was relaxed beforehand in r²SCAN+rVV10 in VASP. The learned potential PET-MAD ranked its faces and endings, and with D3 chose the arrangement, and but for magnetic metals and some other magnets set the film's thinning and inner displacements and each slab's far face, which DFT holds as they are. r²SCAN+rVV10 in our DFT code (PAW, 480 eV, dipole correction) relaxed up to 6 Å on each side of the interface, and the same atoms of each slab alone, for up to three pairs of endings. The values are those of the pair with the highest work of separation less the cost of its two cuts, which is the potential's less what the bare slabs gain in DFT.", "check_against_measurements": {"summary": "The works were compared with published values for 30 pairs. The 6 pairs of solid elements, whose values rest on estimated surface energies, were 0.27 J/m² off (root mean square), but the 24 of a metal on a carbide, nitride or boride, mostly measured as liquid drops and then raised by 28% (the median by which the solid metals' calculated surface energies exceed their liquids' measured surface tensions), were 1.3 J/m² too high on average, and their differences hardly beat predicting none (1.15 against 1.26 J/m²). The work functions of 41 faces, nearly all of elements, were 0.31 eV off, and 0.11 eV too low on average. Works between other compounds, and the distance, are unchecked. About a fifth of the library was added after this comparison: most of its magnets, ordered alloys and semimetals, every crystal of over 24 atoms, and those with Pr, Nd or a noble gas.", "properties": {"work of separation": {"bar": "missed, with an error in a change of 1.18 J/m², against a bar of 0.45 and 1.44 for predicting no change", "least_change_taken_as_resolved": "1.45 J/m²"}, "contact potential": {"bar": "missed, with an error in a change of 0.41 eV, against a bar of 0.30 and 0.82 for predicting no change", "least_change_taken_as_resolved": "0.45 eV"}}}, "warnings": ["Nothing tests how far the two crystals would react in time, or whether this interface could be grown. Other faces, endings or oxygen contents can give very different values."], "substrate": {"formula": "YSi2", "space_group": "I4_1/amd", "lattice_lengths_A": [3.953, 3.953, 14.593], "face": "(001)", "cells_in_the_ending": 1, "outer_planes_before_relaxing": "Si, Y at 1.2 Å, Si at 2.4 Å", "on_the_relaxed_bare_face": "each element's outermost atom lies at a depth of 0.0 Å for Si and 1.1 Å for Y", "bare_work_function_eV": 4.55}, "film": {"formula": "Hf", "space_group": "P6_3/mmc", "lattice_lengths_A": [3.183, 3.183, 5.022], "face": "(0001)", "cells_in_the_ending": 1, "outer_planes_before_relaxing": "Hf, Hf at 2.5 Å", "note": "The lattice lengths are the unstrained crystal's, and the bare levels the strained film's.", "bare_work_function_eV": 4.65}, "fit": "9 cells of Hf(0001) on 5 of YSi₂(001), with [1-100] along [1-10], in 78.1 Å² and 105 atoms; the film is strained by +1.4% and −2.4% in the plane and +0.1% along its normal", "values": {"work_of_separation_J_per_m2": 3.72, "shortest_distance_across_A": 2.59, "contact_potential_eV": 0.1}, "standard_errors": {}, "definitions": {"work_of_separation_J_per_m2": "The energy to part the interface into two relaxed slabs, with the film still strained.", "shortest_distance_across_A": "The shortest distance between an atom of the substrate and one of the film.", "contact_potential_eV": "The film's work function less the substrate's, on the bare faces that join."}, "search": ["the learned potential PET-MAD, with D3's dispersion, relaxed 32 placings, and has a work of separation of 3.79 J/m² for this one", "YSi₂ ends, before relaxing and in one cell of its face, in Si, Y at 1.2 Å, Si at 2.4 Å", "Hf ends, before relaxing and in one cell of its face, in Hf, Hf at 2.5 Å"], "other_endings": [], "bonding": "shortest distance across 2.59 Å (Hf–Si, the film's atom first); contacts within 1.17 times their covalent radii and 0.7 Å of both atoms' shortest: Hf–Si 20.5 per nm² at 2.59–3.14 Å", "structure": {"cell_A": [[3.953, 3.953, 0.0], [-11.858, 7.905, 0.0], [0.0, 0.0, 38.4]], "symbols": "Si Y Si Si Y Si Si Y Si Si Y Si Si Y Si Si Y Si Si Y Si Si Y Si Si Y Si Si Y Si Si Y Si Si Y Si Si Y Si Si Y Si Si Y Si Si Y Si Si Y Si Si Y Si Si Y Si Si Y Si Hf Hf Hf Hf Hf Hf Hf Hf Hf Hf Hf Hf Hf Hf Hf Hf Hf Hf Hf Hf Hf Hf Hf Hf Hf Hf Hf Hf Hf Hf Hf Hf Hf Hf Hf Hf Hf Hf Hf Hf Hf Hf Hf Hf Hf", "substrate_atoms": 60, "positions_from_the_learned_potential_A": [[-5.93, 7.9, 6.74], [-7.9, 9.88, 7.83], [-5.93, 7.9, 9.02], [-5.93, 9.88, 10.27], [-7.91, 7.9, 11.46], [-5.93, 9.88, 12.58], [-7.91, 9.88, 13.83], [-5.93, 7.92, 14.98], [-7.9, 9.9, 16.19], [-7.9, 7.93, 17.42], [-5.9, 9.89, 18.56], [-7.82, 7.85, 19.77], [-1.97, 3.95, 6.74], [-3.95, 5.93, 7.83], [-1.97, 3.95, 9.02], [-1.97, 5.93, 10.27], [-3.95, 3.95, 11.46], [-1.98, 5.93, 12.58], [-3.95, 5.93, 13.83], [-1.98, 3.94, 14.98], [-3.95, 5.93, 16.16], [-3.96, 3.93, 17.33], [-1.99, 5.92, 18.44], [-4.08, 3.89, 19.64], [-1.97, 7.9, 6.74], [-7.9, 5.93, 7.83], [-1.97, 7.9, 9.02], [-5.93, 5.93, 10.27], [-3.95, 7.9, 11.46], [-5.93, 5.93, 12.58], [-7.91, 5.93, 13.83], [-1.98, 7.91, 14.98], [-7.91, 5.97, 16.17], [-3.96, 7.92, 17.35], [-5.92, 5.93, 18.45], [-3.83, 7.95, 19.67], [-9.88, 7.9, 6.74], [0.0, 1.97, 7.83], [-9.88, 7.9, 9.02], [-9.88, 9.88, 10.27], [-7.91, 11.86, 11.46], [1.98, 1.98, 12.58], [0.0, 1.98, 13.83], [-9.89, 7.92, 15.0], [-0.0, 1.96, 16.19], [3.95, 3.95, 17.45], [1.97, 1.97, 18.58], [3.94, 3.96, 19.81], [1.98, 3.95, 6.74], [0.0, 5.93, 7.83], [1.98, 3.95, 9.02], [-1.97, 1.97, 10.27], [-0.0, 3.95, 11.46], [-1.98, 1.98, 12.58], [0.0, 5.93, 13.83], [1.98, 3.94, 14.99], [0.0, 5.88, 16.16], [-0.01, 3.92, 17.42], [-2.02, 1.97, 18.55], [-0.08, 4.02, 19.76], [-0.64, 2.68, 31.66], [1.15, 2.28, 29.24], [-0.66, 2.67, 26.68], [1.17, 2.24, 24.19], [-0.64, 2.34, 21.67], [-2.84, 4.88, 31.66], [-1.05, 4.47, 29.24], [-2.86, 4.86, 26.68], [-1.01, 4.44, 24.12], [-2.71, 4.83, 21.62], [0.23, 5.76, 31.66], [-1.93, 1.4, 29.24], [0.22, 5.74, 26.68], [-1.97, 1.4, 24.19], [0.2, 5.88, 21.61], [-5.04, 7.07, 31.66], [-3.25, 6.67, 29.24], [-5.05, 7.06, 26.68], [-3.27, 6.67, 24.09], [-5.28, 7.07, 21.64], [-5.91, 4.0, 31.66], [-4.12, 3.6, 29.24], [-5.93, 3.98, 26.68], [-4.13, 3.6, 24.16], [-5.92, 3.99, 21.61], [-7.23, 9.27, 31.66], [-5.44, 8.87, 29.24], [-7.25, 9.25, 26.68], [-5.47, 8.89, 24.15], [-7.31, 9.54, 21.65], [-8.11, 6.19, 31.66], [-6.32, 5.79, 29.24], [-8.13, 6.18, 26.68], [-6.34, 5.76, 24.18], [-8.14, 5.99, 21.61], [2.43, 3.56, 31.66], [-7.64, 11.06, 29.24], [2.41, 3.54, 26.68], [-7.68, 11.13, 24.15], [2.11, 3.55, 21.64], [-10.31, 8.39, 31.66], [-8.52, 7.99, 29.24], [-10.32, 8.38, 26.68], [-8.47, 7.96, 24.16], [-10.07, 8.35, 21.64]], "relaxed_positions_A": [[-5.93, 7.9, 6.74], [-7.9, 9.88, 7.83], [-5.93, 7.9, 9.02], [-5.93, 9.88, 10.27], [-7.91, 7.9, 11.46], [-5.93, 9.88, 12.58], [-7.91, 9.88, 13.83], [-5.93, 7.91, 14.98], [-7.89, 9.9, 16.2], [-7.9, 7.92, 17.41], [-5.91, 9.88, 18.53], [-7.91, 7.85, 19.75], [-1.97, 3.95, 6.74], [-3.95, 5.93, 7.83], [-1.97, 3.95, 9.02], [-1.97, 5.93, 10.27], [-3.95, 3.95, 11.46], [-1.98, 5.93, 12.58], [-3.95, 5.93, 13.83], [-1.98, 3.95, 14.98], [-3.96, 5.93, 16.16], [-3.94, 3.94, 17.35], [-1.98, 5.93, 18.41], [-4.08, 3.84, 19.65], [-1.97, 7.9, 6.74], [-7.9, 5.93, 7.83], [-1.97, 7.9, 9.02], [-5.93, 5.93, 10.27], [-3.95, 7.9, 11.46], [-5.93, 5.93, 12.58], [-7.91, 5.93, 13.83], [-1.98, 7.91, 15.0], [-7.93, 5.96, 16.17], [-3.97, 7.92, 17.35], [-5.92, 5.92, 18.45], [-3.84, 7.96, 19.67], [-9.88, 7.9, 6.74], [0.0, 1.97, 7.83], [-9.88, 7.9, 9.02], [-9.88, 9.88, 10.27], [-7.91, 11.86, 11.46], [1.98, 1.98, 12.58], [0.0, 1.98, 13.83], [-9.89, 7.92, 15.01], [-0.02, 1.96, 16.19], [3.95, 3.96, 17.43], [1.97, 1.98, 18.53], [3.93, 3.93, 19.79], [1.98, 3.95, 6.74], [0.0, 5.93, 7.83], [1.98, 3.95, 9.02], [-1.97, 1.97, 10.27], [0.0, 3.95, 11.46], [-1.98, 1.98, 12.58], [0.0, 5.93, 13.83], [1.99, 3.94, 15.01], [0.02, 5.9, 16.17], [0.01, 3.93, 17.4], [-2.0, 1.99, 18.52], [-0.03, 4.01, 19.74], [-0.64, 2.69, 31.65], [1.15, 2.29, 29.22], [-0.66, 2.67, 26.66], [1.15, 2.24, 24.17], [-0.63, 2.4, 21.7], [-2.84, 4.89, 31.65], [-1.05, 4.48, 29.22], [-2.86, 4.87, 26.66], [-1.04, 4.44, 24.1], [-2.76, 4.86, 21.64], [0.24, 5.76, 31.65], [-1.93, 1.41, 29.22], [0.22, 5.75, 26.66], [-1.98, 1.4, 24.18], [0.18, 5.85, 21.64], [-5.03, 7.08, 31.65], [-3.24, 6.68, 29.22], [-5.05, 7.07, 26.66], [-3.28, 6.66, 24.08], [-5.26, 7.06, 21.67], [-5.91, 4.01, 31.65], [-4.12, 3.6, 29.22], [-5.93, 3.99, 26.66], [-4.13, 3.61, 24.16], [-5.93, 3.98, 21.63], [-7.23, 9.28, 31.65], [-5.44, 8.87, 29.22], [-7.25, 9.26, 26.66], [-5.47, 8.88, 24.13], [-7.31, 9.48, 21.68], [-8.11, 6.2, 31.65], [-6.32, 5.8, 29.22], [-8.13, 6.19, 26.66], [-6.34, 5.77, 24.17], [-8.12, 6.01, 21.63], [2.43, 3.57, 31.65], [-7.64, 11.07, 29.22], [2.41, 3.55, 26.66], [-7.68, 11.11, 24.14], [2.16, 3.57, 21.68], [-10.3, 8.4, 31.65], [-8.51, 8.0, 29.22], [-10.32, 8.38, 26.66], [-8.48, 7.95, 24.14], [-10.12, 8.33, 21.66]], "largest_force_eV_per_A": 0.019}, "run_times": ["structure search with the learned potential PET-MAD and D3 (105 atoms): 110 s on 16 vCPUs (AMD EPYC).", "r²SCAN+rVV10 relaxation of a slab in our DFT code, 3 runs (45 to 105 atoms): 127 to 545 s each on 16 vCPUs (Intel Xeon).", "r²SCAN+rVV10 single point of a slab in our DFT code, 3 runs (45 to 105 atoms): 42 to 508 s each on 16 vCPUs (AMD EPYC, Intel Xeon)."]}